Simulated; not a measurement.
{"formula": "C15H13ClN2O2S", "space_group": "P-1", "property": "point defect", "of": {"defect": "C vacancy", "site": ["C", "2i", 0.2447, 0.9888, 0.4296]}, "method": {"name": "r²SCAN+rVV10 supercell at one k-point, searched from several starting structures in PBEsol, corrected for its size, and set against HSE06's band edges", "program": "VASP 6.6.1, with our DFT code for the band edges and the permittivity, and pydefect 0.10.1 for the correction"}, "notes": ["The remaining notes are on the crystal's structure and ground state.", "In a crystal of molecules, the gap in r²SCAN+rVV10 was typically 35 to 45% narrower than by G₀W₀ in our tests."], "caution": "Some of these results are doubtful; see the notes after them.", "values": {"host_band_gap_eV": 3.06, "stable_charges": [0], "further_charges_may_be_stable": true, "transition_levels": [], "formation_energy_with_fermi_level_at_valence_band_top_eV": {"+1": 1.06, "0": 0.18}, "formation_energy_with_fermi_level_in_mid_gap_eV": 0.18, "growth_for_these_energies": {"chemical_potentials_from_elements_at_0_K_eV": {"C": 0.0}, "in_equilibrium_with": ["the phases into which the crystal would decompose, in its place", "elemental C", "solid CH₄ from the Materials Project", "solid (NH₄)₂S₅ from the Materials Project", "solid (NH₄)₂S from OQMD"]}}, "structure": {"cell": {"a": 6.081, "b": 9.97, "c": 11.435, "alpha": 93.91, "beta": 93.88, "gamma": 93.91}, "sites": [["C", "2i", 0.0003, 0.3663, 0.3024], ["C", "2i", 0.001, 0.6531, 0.095], ["C", "2i", 0.0222, 0.7863, 0.2815], ["C", "2i", 0.0585, 0.8861, 0.8179], ["C", "2i", 0.0874, 0.3122, 0.7986], ["C", "2i", 0.1236, 0.2, 0.1644], ["C", "2i", 0.1565, 0.3284, 0.2242], ["C", "2i", 0.1807, 0.7197, 0.6788], ["C", "2i", 0.2041, 0.7128, 0.0706], ["C", "2i", 0.2104, 0.8461, 0.7394], ["C", "2i", 0.2246, 0.8461, 0.2544], ["C", "2i", 0.2447, 0.9888, 0.4296], ["C", "2i", 0.318, 0.8081, 0.1502], ["C", "2i", 0.3467, 0.4242, 0.205], ["C", "2i", 0.3877, 0.405, 0.6821], ["H", "2i", 0.0198, 0.4657, 0.3484], ["H", "2i", 0.0503, 0.1862, 0.6378], ["H", "2i", 0.0921, 0.419, 0.9679], ["H", "2i", 0.0786, 0.9844, 0.8653], ["H", "2i", 0.0845, 0.0281, 0.4081], ["H", "2i", 0.2246, 0.9068, 0.4879], ["H", "2i", 0.2762, 0.6839, -0.0108], ["H", "2i", 0.2967, 0.6883, 0.6161], ["H", "2i", 0.3515, 0.9145, 0.7258], ["H", "2i", 0.3561, 0.0698, 0.4729], ["H", "2i", 0.3705, 0.4806, 0.3828], ["H", "2i", 0.3649, 0.4378, 0.8533], ["H", "2i", 0.4776, 0.8549, 0.1334], ["O", "2i", 0.3418, 0.9443, 0.3256], ["O", "2i", 0.4256, 0.4325, 0.1096], ["N", "2i", 0.2894, 0.3823, 0.7807], ["N", "2i", 0.4265, 0.5045, 0.304], ["S", "2i", 0.3069, 0.341, 0.5452], ["Cl", "2i", 0.3107, 0.1398, 0.0699]], "relaxed_in": "r²SCAN+rVV10", "starting_structure": "a measured one from the Crystallography Open Database"}, "ground_state": {"method": "r²SCAN+rVV10", "program": "our DFT code", "energy_above_hull_meV_per_atom": 250, "magnetic_order": "none"}, "notes_on_the_results": {"notes": ["Charges from +2 to −2 were calculated, in a supercell of 136 atoms whose images lie 11.3 Å apart. There, at one mean-value k-point, away from Γ, VASP relaxed 16 defect structures with PBEsol, and then, with r²SCAN+rVV10, the best at each charge that the defect held. A relaxation stops, often at its first step in the second functional, once it is predicted to gain under 4 meV more in the first or 8 meV in the second, and that gain is counted. One that runs out of steps may have up to 50 meV left. The size correction (after Kumagai and Oba) uses a static permittivity of 2.9 to 4.2 by axis. Of two sites it is on the one that is lowest at a charge of 0, by 3.39 eV in PBEsol. Its other charges were started only there, and on another site its levels may differ. Of the 15 sites that C has, only three were calculated.", "Aligned by the mean electrostatic potential, HSE06's valence-band top lies 0.37 eV below r²SCAN+rVV10's, and its conduction-band bottom 0.35 eV above r²SCAN+rVV10's, whose gap is 2.35 eV with the supercell's settings. Unless it is said below, a deep level stays put while those edges move, so its depth changes by that edge's shift.", "The defect seems to be neutral at every Fermi level, with no level in the gap.", "At a charge of 0, one H atom nearby moves 1.6 Å, into the empty site, and then has 1 H at 0.76 Å, while 2 other H atoms move 1.2 Å, and 4 atoms have between them formed 1 H–H bond of 0.76 Å and 1 H–O bond of 0.97 Å.", "By these energies the crystal can't form from Cl₂, H₂, N₂ and O₂ at 1000 K and 1 bar (−1.20 eV for Cl, −0.71 eV for H, −1.03 eV for N and −1.10 eV for O), so, of the growths that its competing phases allow, the one that needs the least of those gases is taken, whether or not it is the best. These energies put the crystal 250 meV per atom above its competing phases of other formulas, so it is taken as level with them, which narrows the chemical potentials' range or fixes them.", "It didn't settle on every site, so a lower one may have been missed.", "A separate search, for the crystal's doping limits, found this defect lower, with a formation energy at the valence-band top of 6.13 eV at a charge of −2, though perhaps on another site. So a stable charge or a level may be missing or wrong here.", "With the Fermi level at the valence-band top, the formation energy is 1.58 eV at a charge of +2. By these runs that charge is never stable, and in a larger cell the defect may not keep it.", "No growth is in equilibrium with so unstable a crystal. Its own atoms' chemical potentials are on average 0.25 eV higher than those that are used, and one element's may be many times that, which would shift the formation energies, but not the levels.", "Only the nearest neighbours are listed, so longer bonds may be left out. HSE06 often makes so wide a gap too narrow, by a few tenths of an eV or, in the widest, by over 2 eV, so levels may lie further from one edge or both than is given, and one just inside the true gap may be missed. The edges' error also passes into the formation energies of charged states, and of those with a shallow or localised carrier."], "on_the_method": {"known_error": "This sort of defect wasn't checked systematically, but donors' levels deeper than 0.1 eV were 0.4 eV from measured ones on average, and anion vacancies' 0.6 eV; formation energies were 0.5 eV off for Schottky and Frenkel pairs, nearly all in halides, and a like calculation of neutral oxygen vacancies was 0.8 eV off."}}, "run_times": {"this_property": ["Our DFT code, r²SCAN single point, 2 runs (68 atoms): 10 s (16 k-points) and 32 s (60 k-points) on 16 vCPUs (Intel Xeon).", "Our DFT code, r²SCAN single point with band energies, 3 runs (68 atoms): from 11 s (32 k-points, bands at 4 k-points) to 22 s (16 k-points, bands at 86 k-points) on 16 vCPUs (AMD EPYC), summing to 47 s.", "Our DFT code, HSE06 single point with band energies (68 atoms, 16 k-points, bands at 1 k-point): 6.8 min on 32 vCPUs (Intel Xeon).", "Our DFT code, r²SCAN DFPT Γ-point phonons, permittivity and Born charges with their ground state (68 atoms, 24 k-points, further k-points of its own for the field's response): 5.5 min on 16 vCPUs (Intel Xeon).", "pydefect, finite-size charge corrections, 15 runs: 2 to 4 s each on 4 vCPUs, summing to 46 s.", "Its runs, timed or not, include those on the perfect crystal, and any on an element, but not those behind its hull of competing phases."]}}